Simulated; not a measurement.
{"formula": "C8H4N2O2", "space_group": "P2_1/c", "property": "band gap under pressure", "method": {"name": "r²SCAN+rVV10, from cells of slightly less and more volume with the shape and atoms relaxed, at 0 K", "program": "dft", "known_error": "In our tests of r²SCAN on nine mostly stiff crystals without moments, the gap's dE/d ln V was on average 1.0 eV from the measured one and its dE/dP 7 meV per GPa, though a soft crystal's error per GPa can be many times that."}, "notes": ["Its molecules, chains or layers are only weakly bound to one another, so the modulus, and any slope per GPa, is rough.", "The remaining notes are on the crystal's structure and ground state.", "In a crystal of molecules, the gap in r²SCAN+rVV10 was typically 35 to 45% narrower than by G₀W₀ in our tests."], "structure": {"cell": {"a": 7.313, "b": 3.603, "c": 11.964, "beta": 98.4}, "sites": [["C", "4e", 0.0476, 0.1369, 0.392], ["C", "4e", 0.1252, 0.0104, 0.5973], ["C", "4e", 0.1661, 0.1397, 0.4927], ["C", "4e", 0.4001, 0.2171, 0.6231], ["H", "4e", 0.0867, 0.2387, 0.3138], ["H", "4e", 0.4615, 0.6928, 0.3438], ["O", "4e", 0.3435, 0.227, 0.0108], ["N", "4e", 0.2803, 0.0654, 0.678]], "relaxed_in": "r²SCAN+rVV10", "starting_structure": "a measured one from the Crystallography Open Database"}, "values": {"gap_slope_with_pressure_meV_per_GPa": -205, "gap_slope_with_log_volume_eV": 3.07, "least_direct_gap_slope_with_log_volume_eV": 1.59, "hydrostatic_bulk_modulus_GPa": 15.0}, "ground_state": {"method": "r²SCAN+rVV10", "program": "dft", "energy_above_hull_meV_per_atom": 303, "band_gap_eV": 3.24, "magnetic_order": "none"}, "notes_on_the_results": {"notes": ["With 2% less and more volume (steps of 0.02 in ln V), and the shape and atoms relaxed, the pressure changes by +0.32 and −0.28 GPa, which is a bulk modulus of 15.0 GPa. Each 1% of volume changes a by 0.06%, b by 0.59% and c by 0.37%, and the angles too.", "The r²SCAN+rVV10 gap changes by −64 meV when squeezed and by +59 meV when stretched, so dE/d ln V is 3.07 eV and dE/dP is −205.4 meV per GPa.", "The least direct gap changes by −32 meV when squeezed and by +32 meV when stretched, so its dE/d ln V is 1.59 eV and its dE/dP is −106.6 meV per GPa."]}, "run_times": {"this_property": ["r²SCAN+rVV10 relaxation in a fixed cell, 9 runs (32 atoms, 120 k-points): from 14 s (4 steps) to 40 s (8 steps) on 16 vCPUs (Intel Xeon), summing to 3.8 min.", "r²SCAN+rVV10 single point with band energies, 3 runs (32 atoms, 36 k-points, bands at 46 k-points): 8 to 12 s each on 16 vCPUs (Intel Xeon), summing to 30 s.", "Together these used 69 vCPU-minutes."]}}